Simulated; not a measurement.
{"material": "amorphous SiO₂/largely crystalline HfO₂ with an oxide layer of Zr", "family": "dipole layers between amorphous silica and largely crystalline hafnia", "design": {"dopant": "Zr", "codopant": null, "share": 50}, "added_cations_1e14_per_cm2": {"Zr": 7.26}, "method": "Learned potentials made this structure. NEP89 quenched the two films, and PET-MAD relaxed them, and then, with every mass set to 25 u, melted the middle of the stack at 5000 K, held it at 3200 K for 4.5 ps, cooled it to 1400 K in 9 ps and then to 100 K, and relaxed it. r²SCAN at 500 eV (PAW, Γ point, dipole correction) then relaxed it for up to 12 steps, towards 0.12 eV/Å. Atoms tagged 0 stayed where the potentials put them, and those tagged 2 moved as one body. The undoped stacks' and crystalline oxides' values were calculated beforehand in the DFT code, with the same PAW files. A threshold shift is the vacuum step of a blank, which is the same stack with a layer of HfO₂, less this stack's.", "check_against_measurements": "This method missed its check: for six elements, differences between mean shifts were 0.32 V off, where 0.25 was allowed and predicting no change gives 0.44. That supports a large change's direction, and not its size. The other quantities are unchecked. No measured shift was compared for Zr.", "limits": "There is no silicon channel, gate metal or fixed charge, and the layer was put at the interface by hand. The potentials have no explicit long-range electrostatics. PET-MAD's energies favour large dipoles more than r²SCAN's do, so it probably exaggerates differences between layers. The slab's free faces can set its gap. The melt's height is fixed by an assumed volume for each oxide, which the added thickness mostly repeats.", "note": "This is one small glass. Its step scatters from glass to glass by 0.6 to 1.2 V, depending on the layer, so only the mean of many is a prediction. A state's shares are as the DFT code divides it among the atoms, and another division would give other shares.", "zero_of_the_shifts": "The blank only adds HfO₂ to HfO₂, which should shift nothing, yet its vacuum step lies 0.26 ± 0.05 V from that of the stack with no layer, for an unknown cause. So the zero of these shifts is unsure by about that much, and those from the blank were mostly more negative than the measured ones. This layer's mean shift is negative from the blank and positive from the stack with no layer, so the calculation doesn't show which way it moves a threshold.", "threshold_shift_of_all_cells_V": {"mean": -0.075, "standard_error": 0.065, "cells": 125, "mean_from_the_stack_with_no_layer": 0.199}, "r2SCAN": {"vacuum_step_hafnia_less_silica_eV": -1.786, "slab_gap_eV": 4.408, "highest_filled_state_shares": {"Si": 0.03, "O": 0.96, "Hf": 0.0, "Zr": 0.0}, "lowest_empty_state_shares": {"Si": 0.0, "O": 0.4, "Hf": 0.59, "Zr": 0.01}, "threshold_shift_V": 0.003, "largest_force_left_eV_per_angstrom": 0.091, "dopants": {"Zr": {"effective_coordination_number": 5.18, "oxygen_bond_angstrom": 2.082, "share_of_its_oxygens_on_Si": 0.29, "share_of_its_oxygens_on_Hf": 0.65}}, "Si_O_Si_bridges": 43, "oxygens_on_one_Si": 10, "O_O_bonds": 0}, "structure_from_the_learned_potentials": {"cell_angstrom": [10.5, 10.5, 29.0], "elements": "Si Si Si O O Si O Si O O O O O Si O Si O Si O O O Si O O Si O O O O O Si Si Si O Si Si O Si O O O O Si O Si O O O O O Si Si O O O Si Si O O O Si O O Si O O O O O O O O O O Hf O Hf Hf Hf O O Hf O O O O O O Hf Hf O Hf Hf O O Hf Hf O O Hf Hf Hf O O O Hf O Hf O Hf Hf O O O O O Hf O O Hf O O O O O O O O O O Hf O O O O O Hf O O Hf O O O Hf Zr O Zr O O O O Zr Zr O O O O O O Zr Zr O O O Zr O Zr O", "tags": "011111111000010101011101111100100011001111100111110000000001000010010111211122221121122112212122121221212111221211121122111121211211222121222221111111111111111111111111", "positions_angstrom": [[6.223, 4.49, 6.441], [6.139, 4.537, 9.498], [8.188, 2.575, 10.684], [4.794, 4.805, 12.735], [9.086, 7.675, 13.11], [1.036, 5.042, 11.151], [0.934, 4.726, 9.549], [9.66, 7.586, 11.618], [0.461, 6.134, 14.881], [4.187, 0.811, 5.79], [7.568, 8.087, 5.892], [6.368, 3.982, 7.969], [7.666, 4.291, 5.693], [3.58, 8.168, 11.963], [9.73, 7.758, 7.373], [3.934, 1.264, 11.789], [4.166, 2.169, 7.985], [8.276, 3.392, 13.757], [9.373, 4.705, 7.628], [4.982, 1.149, 13.015], [2.766, 2.416, 11.497], [1.528, 1.301, 11.681], [4.89, 8.663, 6.246], [4.396, 7.079, 15.414], [4.808, 10.206, 13.862], [8.561, 7.442, 10.432], [6.639, 9.116, 10.363], [8.986, 4.853, 13.624], [3.679, 10.112, 8.084], [10.27, 10.38, 7.101], [7.261, 10.305, 9.394], [9.988, 9.17, 8.115], [6.169, 7.696, 6.701], [6.127, 0.39, 8.266], [7.069, 7.593, 9.802], [4.144, 5.389, 11.369], [9.416, 6.224, 5.344], [9.2, 7.764, 5.839], [9.43, 3.165, 9.794], [2.555, 5.404, 11.436], [0.121, 6.304, 11.472], [1.197, 0.55, 10.295], [1.282, 9.398, 10.289], [8.571, 9.499, 8.792], [10.389, 3.931, 8.64], [6.674, 6.01, 9.9], [7.86, 1.041, 10.251], [6.865, 3.441, 10.406], [0.097, 8.885, 11.267], [8.324, 2.644, 12.312], [9.216, 4.729, 5.997], [3.746, 9.859, 6.464], [6.428, 7.874, 8.325], [5.076, 3.48, 5.836], [2.205, 9.547, 5.924], [0.645, 10.102, 5.768], [0.906, 2.618, 6.098], [0.977, 9.071, 8.735], [0.717, 1.18, 5.296], [4.599, 4.594, 10.027], [3.995, 2.358, 6.364], [5.842, 6.102, 6.403], [2.51, 2.918, 5.972], [4.596, 0.791, 8.747], [4.56, 0.893, 10.354], [0.59, 2.769, 7.718], [10.373, 3.712, 5.422], [2.7, 8.748, 10.718], [10.183, 8.895, 5.073], [2.707, 0.255, 12.333], [9.544, 2.753, 14.661], [4.5, 6.983, 11.343], [9.807, 4.708, 22.105], [2.753, 0.681, 18.206], [6.186, 2.005, 19.761], [0.776, 8.53, 19.229], [1.058, 0.573, 22.398], [6.307, 8.482, 23.495], [2.803, 3.235, 23.497], [6.307, 9.955, 22.106], [1.078, 3.289, 19.844], [1.062, 4.732, 18.472], [6.306, 1.983, 21.912], [8.224, 7.998, 16.084], [4.59, 8.592, 20.06], [4.555, 1.938, 23.87], [1.057, 1.943, 23.87], [4.522, 0.762, 20.256], [4.48, 9.959, 18.566], [9.807, 3.237, 23.498], [2.808, 9.958, 22.112], [6.293, 8.166, 15.901], [6.304, 3.234, 23.497], [6.259, 6.091, 18.223], [1.057, 7.191, 23.871], [9.81, 8.486, 23.499], [2.779, 2.07, 19.765], [2.807, 1.986, 21.912], [7.941, 1.58, 16.423], [4.557, 0.572, 22.397], [4.554, 5.82, 22.391], [9.951, 1.855, 19.834], [6.31, 7.232, 21.908], [4.561, 3.311, 20.0], [8.053, 1.939, 23.869], [3.004, 3.272, 16.05], [6.823, 3.455, 14.539], [4.617, 4.778, 18.598], [8.058, 7.189, 23.864], [1.056, 5.825, 22.395], [6.36, 7.517, 19.699], [1.053, 4.386, 23.924], [8.095, 8.478, 19.648], [1.128, 6.097, 20.26], [4.407, 1.906, 15.776], [4.555, 4.38, 23.918], [8.863, 6.6, 14.805], [10.153, 0.688, 18.24], [9.813, 1.988, 21.914], [2.808, 8.484, 23.497], [0.861, 3.739, 16.583], [0.659, 0.688, 16.071], [0.446, 1.074, 12.829], [8.027, 1.235, 20.229], [8.055, 4.381, 23.92], [4.489, 6.074, 20.187], [9.809, 9.958, 22.111], [9.402, 3.309, 18.445], [2.807, 4.955, 14.885], [6.306, 4.705, 22.105], [9.724, 7.381, 19.829], [4.901, 4.324, 16.457], [4.558, 7.187, 23.864], [2.806, 7.235, 21.91], [9.818, 7.237, 21.911], [1.153, 0.813, 20.352], [8.056, 5.82, 22.393], [2.992, 8.658, 18.072], [2.804, 4.708, 22.109], [8.057, 0.57, 22.398], [4.559, 9.628, 23.922], [8.055, 9.63, 23.923], [1.059, 9.634, 23.927], [2.781, 7.388, 19.699], [1.258, 9.82, 17.664], [2.963, 3.422, 18.103], [8.102, 5.006, 18.164], [3.445, 10.158, 14.746], [2.775, 5.912, 18.237], [5.875, 8.687, 17.813], [4.697, 9.113, 12.656], [5.209, 5.289, 14.601], [1.632, 0.4, 14.379], [5.733, 1.052, 18.043], [6.028, 9.813, 14.84], [0.682, 3.902, 12.252], [8.042, 5.957, 20.209], [1.397, 8.745, 15.877], [2.552, 7.712, 13.168], [0.589, 4.159, 14.228], [9.78, 2.099, 16.67], [6.554, 3.496, 18.35], [9.96, 6.024, 18.308], [6.742, 6.526, 14.582], [6.173, 2.446, 16.42], [8.386, 5.095, 16.299], [2.329, 7.164, 15.024], [1.954, 2.417, 14.524]]}, "structure_after_r2SCAN": {"cell_angstrom": [10.5, 10.5, 29.0], "elements": "Si Si Si O O Si O Si O O O O O Si O Si O Si O O O Si O O Si O O O O O Si Si Si O Si Si O Si O O O O Si O Si O O O O O Si Si O O O Si Si O O O Si O O Si O O O O O O O O O O Hf O Hf Hf Hf O O Hf O O O O O O Hf Hf O Hf Hf O O Hf Hf O O Hf Hf Hf O O O Hf O Hf O Hf Hf O O O O O Hf O O Hf O O O O O O O O O O Hf O O O O O Hf O O Hf O O O Hf Zr O Zr O O O O Zr Zr O O O O O O Zr Zr O O O Zr O Zr O", "tags": "011111111000010101011101111100100011001111100111110000000001000010010111211122221121122112212122121221212111221211121122111121211211222121222221111111111111111111111111", "positions_angstrom": [[6.223, 4.49, 6.441], [6.206, 4.583, 9.476], [8.197, 2.589, 10.654], [4.83, 4.927, 12.63], [9.196, 7.856, 13.068], [1.105, 5.215, 11.049], [0.918, 4.809, 9.486], [9.744, 7.75, 11.57], [0.539, 6.246, 14.795], [4.187, 0.811, 5.79], [7.568, 8.087, 5.892], [6.368, 3.982, 7.969], [7.666, 4.291, 5.693], [3.666, 8.295, 11.898], [9.73, 7.758, 7.373], [3.987, 1.401, 11.729], [4.166, 2.169, 7.985], [8.36, 3.532, 13.653], [9.373, 4.705, 7.628], [5.014, 1.306, 12.967], [2.849, 2.555, 11.37], [1.594, 1.453, 11.524], [4.89, 8.663, 6.246], [4.489, 7.175, 15.315], [4.819, 10.368, 13.812], [8.62, 7.546, 10.431], [6.647, 9.133, 10.354], [9.057, 4.994, 13.489], [3.679, 10.112, 8.084], [10.27, 10.38, 7.101], [7.264, 10.321, 9.386], [9.988, 9.17, 8.115], [6.169, 7.696, 6.701], [6.127, 0.39, 8.266], [7.123, 7.63, 9.785], [4.212, 5.542, 11.264], [9.416, 6.224, 5.344], [9.2, 7.764, 5.839], [9.456, 3.171, 9.792], [2.628, 5.605, 11.256], [0.225, 6.489, 11.397], [1.312, 0.657, 10.153], [1.351, 9.505, 10.234], [8.571, 9.499, 8.792], [10.389, 3.931, 8.64], [6.824, 6.021, 9.894], [7.875, 1.056, 10.239], [6.865, 3.448, 10.391], [0.167, 9.066, 11.251], [8.369, 2.702, 12.266], [9.216, 4.729, 5.997], [3.746, 9.859, 6.464], [6.428, 7.874, 8.325], [5.076, 3.48, 5.836], [2.205, 9.547, 5.924], [0.645, 10.102, 5.768], [0.906, 2.618, 6.098], [0.977, 9.071, 8.735], [0.717, 1.18, 5.296], [4.66, 4.731, 9.94], [3.995, 2.358, 6.364], [5.842, 6.102, 6.403], [2.51, 2.918, 5.972], [4.596, 0.791, 8.747], [4.624, 0.925, 10.343], [0.59, 2.769, 7.718], [10.373, 3.712, 5.422], [2.771, 8.866, 10.666], [10.183, 8.895, 5.073], [2.739, 0.408, 12.243], [9.632, 2.902, 14.547], [4.616, 7.127, 11.278], [9.91, 4.866, 21.928], [2.845, 0.838, 18.024], [6.287, 2.13, 19.585], [0.883, 8.655, 19.079], [1.161, 0.731, 22.221], [6.41, 8.64, 23.318], [2.906, 3.393, 23.32], [6.41, 10.113, 21.929], [1.172, 3.424, 19.676], [1.166, 4.87, 18.315], [6.409, 2.141, 21.736], [8.299, 8.124, 15.975], [4.677, 8.741, 19.9], [4.658, 2.096, 23.693], [1.16, 2.101, 23.694], [4.618, 0.901, 20.082], [4.569, 10.1, 18.397], [9.909, 3.395, 23.321], [2.911, 10.116, 21.935], [6.37, 8.281, 15.768], [6.406, 3.392, 23.32], [6.357, 6.219, 18.049], [1.16, 7.349, 23.694], [9.913, 8.644, 23.322], [2.874, 2.21, 19.592], [2.91, 2.144, 21.735], [8.02, 1.691, 16.265], [4.659, 0.73, 22.22], [4.657, 5.978, 22.214], [10.046, 1.986, 19.665], [6.413, 7.39, 21.731], [4.67, 3.447, 19.835], [8.155, 2.097, 23.692], [3.088, 3.374, 15.908], [6.903, 3.611, 14.423], [4.719, 4.908, 18.436], [8.161, 7.347, 23.687], [1.159, 5.983, 22.218], [6.448, 7.662, 19.517], [1.156, 4.544, 23.747], [8.194, 8.6, 19.466], [1.232, 6.229, 20.088], [4.504, 2.024, 15.634], [4.658, 4.538, 23.742], [8.956, 6.733, 14.699], [10.241, 0.815, 18.094], [9.916, 2.146, 21.737], [2.91, 8.642, 23.32], [0.954, 3.829, 16.459], [0.668, 0.771, 15.904], [0.484, 1.281, 12.647], [8.124, 1.363, 20.066], [8.158, 4.539, 23.743], [4.588, 6.219, 20.008], [9.912, 10.116, 21.934], [9.472, 3.427, 18.3], [2.869, 5.058, 14.772], [6.409, 4.863, 21.928], [9.826, 7.513, 19.652], [4.982, 4.437, 16.31], [4.661, 7.345, 23.687], [2.908, 7.393, 21.734], [9.92, 7.395, 21.734], [1.263, 0.952, 20.177], [8.158, 5.978, 22.216], [3.088, 8.805, 17.904], [2.906, 4.866, 21.932], [8.159, 0.728, 22.221], [4.662, 9.786, 23.745], [8.158, 9.788, 23.746], [1.162, 9.792, 23.75], [2.873, 7.535, 19.516], [1.34, 9.957, 17.504], [3.06, 3.573, 17.961], [8.198, 5.132, 18.018], [3.428, 10.311, 14.652], [2.863, 6.064, 18.05], [5.967, 8.81, 17.676], [4.744, 9.275, 12.603], [5.32, 5.411, 14.473], [1.616, 0.525, 14.199], [5.836, 1.176, 17.882], [6.034, 9.968, 14.795], [0.796, 4.074, 12.155], [8.148, 6.093, 20.039], [1.437, 8.81, 15.782], [2.651, 7.809, 13.095], [0.684, 4.292, 14.117], [9.847, 2.215, 16.525], [6.655, 3.622, 18.196], [10.059, 6.149, 18.141], [6.833, 6.669, 14.438], [6.262, 2.568, 16.273], [8.474, 5.202, 16.159], [2.413, 7.262, 14.952], [2.019, 2.518, 14.406]]}, "run_times": ["melt and quench of 2 cells with the learned potential PET-MAD, 64 runs (168 atoms): 2,068 to 5,684 s each on 4 vCPUs (AMD EPYC, Intel Xeon).", "r²SCAN relaxation, 127 runs (168 atoms): 86 to 1,013 s each on 16 vCPUs (AMD EPYC, Intel Xeon).", "HSE06 single point, 4 runs (168 atoms): 453 to 601 s each on 16 vCPUs (AMD EPYC)."]}